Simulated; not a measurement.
{"formula": "Zr3NbAl12", "space_group": "P4mm", "property": "electric field gradients and quadrupole couplings", "method": {"name": "r²SCAN", "program": "dft", "known_error": "In our tests on 74 crystals, 83 quadrupole couplings of various elements lay typically 10% from the measured ones, and within 25% four times in five, though small ones can be far off."}, "notes": ["The gradients are for atoms at rest. Vzz is the tensor's principal value of largest size. A coupling is the size of eQVzz/h, for the isotope's tabulated quadrupole moment Q (Stone, IAEA, INDC(NDS)-0833, 2021). A site's number counts its element's sites in the structure's order."], "caution": "Some of these results are doubtful; see the notes after them.", "values": {"sites": {"Zr1": {"Vzz_1e21_V_per_m2": -1.32, "asymmetry": 0.0, "isotope": "91Zr", "quadrupole_coupling_size_MHz": 5.61, "highest_NQR_line_MHz": 1.68}, "Zr2": {"Vzz_1e21_V_per_m2": -1.19, "asymmetry": 0.0, "isotope": "91Zr", "quadrupole_coupling_size_MHz": 5.06, "highest_NQR_line_MHz": 1.52}, "Zr3": {"Vzz_1e21_V_per_m2": -0.45, "asymmetry": 0.0, "isotope": "91Zr", "quadrupole_coupling_size_MHz": 1.92, "highest_NQR_line_MHz": 0.575}, "Nb": {"Vzz_1e21_V_per_m2": -5.24, "asymmetry": 0.0, "isotope": "93Nb", "quadrupole_coupling_size_MHz": 40.5, "highest_NQR_line_MHz": 6.75}, "Al1": {"Vzz_1e21_V_per_m2": 3.16, "asymmetry": 0.0, "Vzz_axis": "along c", "isotope": "27Al", "quadrupole_coupling_size_MHz": 11.2, "highest_NQR_line_MHz": 3.36}, "Al2": {"Vzz_1e21_V_per_m2": 2.85, "asymmetry": 0.0, "Vzz_axis": "along c", "isotope": "27Al", "quadrupole_coupling_size_MHz": 10.1, "highest_NQR_line_MHz": 3.03}, "Al3": {"Vzz_1e21_V_per_m2": 3.3, "asymmetry": 0.0, "Vzz_axis": "along c", "isotope": "27Al", "quadrupole_coupling_size_MHz": 11.7, "highest_NQR_line_MHz": 3.51}, "Al4": {"Vzz_1e21_V_per_m2": 3.04, "asymmetry": 0.0, "Vzz_axis": "along c", "isotope": "27Al", "quadrupole_coupling_size_MHz": 10.8, "highest_NQR_line_MHz": 3.23}, "Al5": {"Vzz_1e21_V_per_m2": 2.32, "asymmetry": 0.02, "Vzz_axis": "at right angles to c", "isotope": "27Al", "quadrupole_coupling_size_MHz": 8.22, "highest_NQR_line_MHz": 2.47}, "Al6": {"Vzz_1e21_V_per_m2": -0.79, "asymmetry": 0.13, "Vzz_axis": "along c", "isotope": "27Al", "quadrupole_coupling_size_MHz": 2.78, "highest_NQR_line_MHz": 0.832}, "Al7": {"Vzz_1e21_V_per_m2": 2.22, "asymmetry": 0.0, "Vzz_axis": "at right angles to c", "isotope": "27Al", "quadrupole_coupling_size_MHz": 7.85, "highest_NQR_line_MHz": 2.36}, "Al8": {"Vzz_1e21_V_per_m2": -0.92, "asymmetry": 0.26, "Vzz_axis": "along c", "isotope": "27Al", "quadrupole_coupling_size_MHz": 3.25, "highest_NQR_line_MHz": 0.961}}}, "structure": {"cell": {"a": 3.97, "c": 17.096}, "sites": [["Zr", "1a", 0, 0, 0], ["Zr", "1a", 0, 0, 0.2419], ["Zr", "1b", 0.5, 0.5, 0.5062], ["Nb", "1b", 0.5, 0.5, 0.7421], ["Al", "1a", 0, 0, 0.5009], ["Al", "1a", 0, 0, 0.7491], ["Al", "1b", 0.5, 0.5, 0.2483], ["Al", "1b", 0.5, 0.5, 0.9975], ["Al", "2c", 0.5, 0, 0.1215], ["Al", "2c", 0.5, 0, 0.3745], ["Al", "2c", 0.5, 0, 0.6264], ["Al", "2c", 0.5, 0, 0.8694]], "relaxed_in": "r²SCAN", "starting_structure": "a calculated one from the Materials Project"}, "ground_state": {"method": "r²SCAN", "program": "dft", "energy_above_hull_meV_per_atom": 26, "magnetic_order": "none"}, "notes_on_the_results": {"notes": ["By Löwdin's projections, Al1's p orbital along the axis of Vzz holds 0.58 electrons, and the two across it 0.75 each on average; Al3's p orbital along the axis of Vzz holds 0.57 electrons, and the two across it 0.75 each on average; Al4's p orbital along the axis of Vzz holds 0.59 electrons, and the two across it 0.76 each on average. These counts move charge from anions to cations, so they compare only between sites with like neighbours, and to about 0.03 electron. In our tests an imbalance of under 0.2 electron followed the gradient poorly.", "At Zr1, Zr2, Zr3 and Nb, a coarser mesh of k-points may change the gradient by up to a quarter, or by 0.04 × 10²¹ V/m² where it is small."]}, "run_times": {"this_property": ["r²SCAN single point with electric field gradients (16 atoms, 768 k-points): 14 s on 16 vCPUs (AMD EPYC).", "r²SCAN single point with electric field gradients (16 atoms, 324 k-points): 19 s on 4 vCPUs (AMD EPYC).", "r²SCAN single point (16 atoms, 324 k-points): 31 s on 4 vCPUs (AMD EPYC).", "Together these used 7.1 vCPU-minutes."]}}